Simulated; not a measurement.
{"formula": "Nb4GaC2Sb", "space_group": "P-6m2", "property": "Mössbauer parameters", "of": {"nucleus": "121Sb"}, "method": {"name": "r²SCAN", "program": "dft", "known_error": "In our tests its isomer shifts missed 16 measured ones by 0.5 mm/s on average, and its quadrupole couplings missed 83 measured ones of various elements, three of them Sb's, by 10% in the median."}, "notes": ["The parameters are for atoms at rest. Velocities are for the γ ray of 37.13 keV. The coupling is eQVzz, for the ground level's tabulated quadrupole moment Q of −543 mb (Stone, IAEA, INDC(NDS)-0833, 2021).", "The isomer shift is against InSb, from the density at the nucleus by a straight line that is fitted to the measured shifts of 16 sites. In our tests that line put InSb itself at +0.47 mm/s, and not at zero. How well it ranks similar crystals hasn't been tested.", "Spin–orbit coupling is left out, which can move the gradients at and beside Sb. In our tests it moved some heavy elements' by next to nothing, and Bi's in Bi₂Se₃ by over half."], "values": {"sites": {"Sb": {"isomer_shift_mm_per_s": 0.59, "quadrupole_coupling_mm_per_s": 6.98, "Vzz_1e21_V_per_m2": -15.9, "asymmetry": 0, "Vzz_axis": "along c"}}}, "structure": {"cell": {"a": 3.258, "c": 13.213}, "sites": [["Nb", "2g", 0, 0, 0.3336], ["Nb", "2h", "1/3", "2/3", 0.1589], ["Ga", "1a", 0, 0, 0], ["C", "2i", "2/3", "1/3", 0.246], ["Sb", "1d", "1/3", "2/3", 0.5]], "relaxed_in": "r²SCAN", "starting_structure": "a calculated one from the Open Quantum Materials Database"}, "ground_state": {"method": "r²SCAN", "program": "dft", "energy_above_hull_meV_per_atom": 53, "magnetic_order": "none"}, "notes_on_the_results": {"notes": ["By Löwdin's projections, Sb's valence shell holds 1.52 s and 3.45 p electrons, of which the p orbital along the axis of Vzz holds 1.27 electrons, and the two across it 1.09 each on average. These counts move charge from anions to cations, so they compare only between sites with like neighbours, and to about 0.03 electron. In our tests an imbalance of under 0.2 electron followed the gradient poorly. In a few test crystals an s electron was worth about −19 mm/s of shift, and a p electron +1."]}, "run_times": {"this_property": ["r²SCAN single point with electric field gradients (8 atoms, 4,375 k-points): 15 s on 16 vCPUs (AMD EPYC).", "r²SCAN single point with electric field gradients (8 atoms, 1,815 k-points): 26 s on 4 vCPUs (AMD EPYC).", "r²SCAN single point (8 atoms, 900 k-points): 23 s on 4 vCPUs (AMD EPYC).", "Together these used 7.3 vCPU-minutes."]}}